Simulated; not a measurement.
{"formula": "YMnRhSi2", "space_group": "I-4m2", "property": "plasma frequency and Fermi velocity", "method": {"name": "r²SCAN", "program": "The DFT code and BoltzTraP2 26.3.1", "known_error": "In our tests on 28 metals, its plasma frequencies missed the measured ones by 13% in the median and were mostly too high, most of all in the magnets Fe and FeSn, at 1.7 and 2.6 times the measured."}, "notes": ["BoltzTraP2 interpolated the bands from 396 irreducible k-points. The sums over the Fermi surface are at 300 K, without spin–orbit coupling, averaged over magnetic domains. The plasma frequency is Drude's, unscreened. All electrons are taken to have one mean free path λ, which isn't calculated. Correlations that make electrons heavier are left out.", "These are the figures of the magnetic order that is given, and can change much with that order.", "The remaining notes are on the crystal's structure and ground state.", "r²SCAN can give a metal moments that are too large, or that the real one lacks, and can choose the wrong order."], "caution": "The crystal's structure or ground state is in some doubt; see the notes after the results.", "structure": {"cell": {"a": 3.975, "c": 10.369}, "sites": [["Y", "2a", 0, 0, 0], ["Mn", "2c", 0, 0.5, 0.25], ["Rh", "2d", 0, 0.5, 0.75], ["Si", "4e", 0, 0, 0.3845]], "relaxed_in": "r²SCAN", "starting_structure": "a calculated one, made by putting other elements into a structure from the Materials Project or the Crystallography Open Database and relaxing it with the learned potential PET-OMat"}, "values": {"plasma_frequency_eV": 2.36, "rms_fermi_velocity_1e5_m_per_s": 3.16, "resistivity_times_mean_free_path_1e-16_ohm_m2": 30.3, "lowest_plasma_frequency_eV": 2.29, "highest_plasma_frequency_eV": 2.49, "resistivity_times_mean_free_path_along_best_axis_1e-16_ohm_m2": 25.8, "resistivity_times_mean_free_path_along_worst_axis_1e-16_ohm_m2": 33.3}, "ground_state": {"method": "r²SCAN", "program": "dft", "energy_above_hull_meV_per_atom": 0, "magnetic_order": "antiferromagnetic"}, "notes_on_the_results": {"notes": ["The plasma frequency is 2.29 eV in the ab plane and 2.49 along c, with a root mean square of 2.36. On their own k-mesh, these sums have 0.35 states per eV and atom at the Fermi level.", "The resistivity times λ is 33.3 × 10⁻¹⁶ Ω m² in the ab plane and 25.8 along c, with a harmonic mean of 30.3.", "The remaining notes are on the crystal's structure and ground state.", "In its magnetic order, a distortion shifts atoms by up to 0.01 Å, which is averaged out in the structure that is given."]}, "run_times": {"this_property": ["r²SCAN single point with band energies, 3 runs (10 atoms, 600 k-points, spin-polarised): from 27 s (bands at 134 k-points) to 50 s (bands at 396 k-points) on 16 vCPUs (AMD EPYC), summing to 2.0 min.", "BoltzTraP2, band interpolation and Boltzmann transport, 2 runs (10 atoms, 10 bands): 5 s (134 irreducible k-points) and 5 s (396 irreducible k-points) on 4 vCPUs (AMD EPYC).", "Together these used 33 vCPU-minutes."]}}